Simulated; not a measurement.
{"series": "A free film of a compound in the phase monoclinic (P2₁/c) with (111) faces, 5 layers of cations thick, at its crystal's own lattice, with 6 × (H2O taken up) on each face of the cell", "what_changes": "the compound", "about": "These values are gathered from the members' own records, and the series may have further members that aren't given here. A pair of members is compared in the methods that have both. The methods disagree on it if two put it in opposite orders, each by more than any stated margin, and it's otherwise too close to tell if one is within that margin. Signs are counted likewise. A percentage is null where the mean size is within the margin. Agreement between methods doesn't show that they're right.", "quantities": [{"quantity": "the mean surface energy of its two faces, against free H2O at 0 K, in J/m²", "methods_and_checks": ["Single points, in VASP unless another code is named, on r²SCAN+rVV10 structures that the learned potential PET-MAD searched, at 0 K with static nuclei. One-shot HSE06 is HSE06's energy and levels on r²SCAN+rVV10's orbitals, without self-consistency. r²SCAN+rVV10's adsorption energies of water, with no vibrations, against 10 heats measured on oxides' powders: 39% off on average (our mark is 25%), and 10 are too large in size; the changes between them are 59% off (mark 50%), and 26 of 33 go the right way. This missed our marks. r²SCAN+rVV10's adsorption energies of water and ammonia, with no vibrations, against 6 from thermal desorption off single faces of TiO2 and MgO: 24% off on average (our mark is 25%), and 5 are too large in size; the changes between them are 40% off (mark 50%), and 6 of 6 go the right way. This met our marks. r²SCAN+rVV10's surface energies with water, against 7 measured on powders: 62% off on average (our mark is 25%), and 0 are too large in size; the changes between them are 92% off (mark 50%), and 13 of 17 go the right way. This missed our marks. A search with twice the effort, from another seed, found a lower form, by over 0.02 J/m², in 3 of 34 films with an ending or moved ions that keep their phase. The largest gain was 0.09 J/m², or 8% of their mean surface energy. The records give the forms so found, but a film with no such start may have missed as much."], "members": [{"member": "HfO2", "note": "It lies on another cut of the crystal than the one that breaks the fewest bonds, on which it ended higher or left its phase. Its cut leaves part of a rumpled layer on each face, so each of its layers here joins parts of two. Like films may lie on either cut, and a difference between them can be mainly due to that. The bare film that its change counts from lies on another cut of the crystal, so that change includes rearranging the film from one cut to the other. Some of its molecules are on no cation, and its levels depend on how those are turned, so they aren't compared.", "r²SCAN+rVV10": -0.738, "r²SCAN": -0.7, "PBEsol": -0.795, "LDA": -1.348, "one-shot HSE06": -0.475}, {"member": "ZrO2", "note": "It lies on another cut of the crystal than the one that breaks the fewest bonds, on which it ended higher or left its phase. Its cut leaves part of a rumpled layer on each face, so each of its layers here joins parts of two. Like films may lie on either cut, and a difference between them can be mainly due to that. The bare film that its change counts from lies on another cut of the crystal, so that change includes rearranging the film from one cut to the other. Some of its molecules are on no cation, and its levels depend on how those are turned, so they aren't compared.", "r²SCAN+rVV10": -0.723, "r²SCAN": -0.682, "PBEsol": -0.764, "LDA": -1.293, "one-shot HSE06": -0.467}, {"member": "Hf0.5Zr0.5O2", "note": "It lies on another cut of the crystal than the one that breaks the fewest bonds, on which it ended higher or left its phase. Its cut leaves part of a rumpled layer on each face, so each of its layers here joins parts of two. Like films may lie on either cut, and a difference between them can be mainly due to that. The bare film that its change counts from lies on another cut of the crystal, so that change includes rearranging the film from one cut to the other. Some of its molecules are on no cation, and its levels depend on how those are turned, so they aren't compared.", "r²SCAN+rVV10": -0.731, "r²SCAN": -0.692, "PBEsol": -0.78, "LDA": -1.321, "one-shot HSE06": -0.472}], "agreement": {"margin": 0.02, "all methods": {"on_each_member's_sign": {"agree": 3, "disagree": 0}, "on_each_pair's_order": {"agree": 0, "disagree": 0, "too_close_to_tell": 3}}, "r²SCAN against r²SCAN+rVV10": {"on_each_member's_sign": {"agree": 3, "disagree": 0}, "on_each_pair's_order": {"agree": 0, "disagree": 0, "too_close_to_tell": 3}, "mean_difference": 0.0393, "mean_absolute_difference_as_percent_of_the_mean_size": 5.4, "mean_absolute_difference_in_changes_between_members_as_percent_of_their_mean_size": null}, "PBEsol against r²SCAN+rVV10": {"on_each_member's_sign": {"agree": 3, "disagree": 0}, "on_each_pair's_order": {"agree": 0, "disagree": 0, "too_close_to_tell": 3}, "mean_difference": -0.049, "mean_absolute_difference_as_percent_of_the_mean_size": 6.7, "mean_absolute_difference_in_changes_between_members_as_percent_of_their_mean_size": null}, "LDA against r²SCAN+rVV10": {"on_each_member's_sign": {"agree": 3, "disagree": 0}, "on_each_pair's_order": {"agree": 0, "disagree": 0, "too_close_to_tell": 3}, "mean_difference": -0.59, "mean_absolute_difference_as_percent_of_the_mean_size": 80.7, "mean_absolute_difference_in_changes_between_members_as_percent_of_their_mean_size": null}, "one-shot HSE06 against r²SCAN+rVV10": {"on_each_member's_sign": {"agree": 3, "disagree": 0}, "on_each_pair's_order": {"agree": 0, "disagree": 0, "too_close_to_tell": 3}, "mean_difference": 0.259, "mean_absolute_difference_as_percent_of_the_mean_size": 35.5, "mean_absolute_difference_in_changes_between_members_as_percent_of_their_mean_size": null}}}, {"quantity": "the film's energy over the compound's usual crystal, against free H2O at 0 K, in meV per cation", "methods_and_checks": ["Single points, in VASP unless another code is named, on r²SCAN+rVV10 structures that the learned potential PET-MAD searched, at 0 K with static nuclei. One-shot HSE06 is HSE06's energy and levels on r²SCAN+rVV10's orbitals, without self-consistency. r²SCAN+rVV10's adsorption energies of water, with no vibrations, against 10 heats measured on oxides' powders: 39% off on average (our mark is 25%), and 10 are too large in size; the changes between them are 59% off (mark 50%), and 26 of 33 go the right way. This missed our marks. r²SCAN+rVV10's adsorption energies of water and ammonia, with no vibrations, against 6 from thermal desorption off single faces of TiO2 and MgO: 24% off on average (our mark is 25%), and 5 are too large in size; the changes between them are 40% off (mark 50%), and 6 of 6 go the right way. This met our marks. r²SCAN+rVV10's surface energies with water, against 7 measured on powders: 62% off on average (our mark is 25%), and 0 are too large in size; the changes between them are 92% off (mark 50%), and 13 of 17 go the right way. This missed our marks. A search with twice the effort, from another seed, found a lower form, by over 0.02 J/m², in 3 of 34 films with an ending or moved ions that keep their phase. The largest gain was 0.09 J/m², or 8% of their mean surface energy. The records give the forms so found, but a film with no such start may have missed as much."], "members": [{"member": "HfO2", "note": "It lies on another cut of the crystal than the one that breaks the fewest bonds, on which it ended higher or left its phase. Its cut leaves part of a rumpled layer on each face, so each of its layers here joins parts of two. Like films may lie on either cut, and a difference between them can be mainly due to that. The bare film that its change counts from lies on another cut of the crystal, so that change includes rearranging the film from one cut to the other. Some of its molecules are on no cation, and its levels depend on how those are turned, so they aren't compared.", "r²SCAN+rVV10": -223.7, "r²SCAN": -212.3, "PBEsol": -241.1, "LDA": -408.8, "one-shot HSE06": -144.0}, {"member": "ZrO2", "note": "It lies on another cut of the crystal than the one that breaks the fewest bonds, on which it ended higher or left its phase. Its cut leaves part of a rumpled layer on each face, so each of its layers here joins parts of two. Like films may lie on either cut, and a difference between them can be mainly due to that. The bare film that its change counts from lies on another cut of the crystal, so that change includes rearranging the film from one cut to the other. Some of its molecules are on no cation, and its levels depend on how those are turned, so they aren't compared.", "r²SCAN+rVV10": -222.9, "r²SCAN": -210.3, "PBEsol": -235.6, "LDA": -398.7, "one-shot HSE06": -144.2}, {"member": "Hf0.5Zr0.5O2", "note": "It lies on another cut of the crystal than the one that breaks the fewest bonds, on which it ended higher or left its phase. Its cut leaves part of a rumpled layer on each face, so each of its layers here joins parts of two. Like films may lie on either cut, and a difference between them can be mainly due to that. The bare film that its change counts from lies on another cut of the crystal, so that change includes rearranging the film from one cut to the other. Some of its molecules are on no cation, and its levels depend on how those are turned, so they aren't compared.", "r²SCAN+rVV10": -223.5, "r²SCAN": -211.5, "PBEsol": -238.5, "LDA": -403.8, "one-shot HSE06": -144.3}], "agreement": {"margin": 3.0, "all methods": {"on_each_member's_sign": {"agree": 3, "disagree": 0}, "on_each_pair's_order": {"agree": 0, "disagree": 0, "too_close_to_tell": 3}}, "r²SCAN against r²SCAN+rVV10": {"on_each_member's_sign": {"agree": 3, "disagree": 0}, "on_each_pair's_order": {"agree": 0, "disagree": 0, "too_close_to_tell": 3}, "mean_difference": 12.0, "mean_absolute_difference_as_percent_of_the_mean_size": 5.4, "mean_absolute_difference_in_changes_between_members_as_percent_of_their_mean_size": null}, "PBEsol against r²SCAN+rVV10": {"on_each_member's_sign": {"agree": 3, "disagree": 0}, "on_each_pair's_order": {"agree": 0, "disagree": 0, "too_close_to_tell": 3}, "mean_difference": -15.0, "mean_absolute_difference_as_percent_of_the_mean_size": 6.7, "mean_absolute_difference_in_changes_between_members_as_percent_of_their_mean_size": null}, "LDA against r²SCAN+rVV10": {"on_each_member's_sign": {"agree": 3, "disagree": 0}, "on_each_pair's_order": {"agree": 0, "disagree": 0, "too_close_to_tell": 3}, "mean_difference": -180.0, "mean_absolute_difference_as_percent_of_the_mean_size": 80.8, "mean_absolute_difference_in_changes_between_members_as_percent_of_their_mean_size": null}, "one-shot HSE06 against r²SCAN+rVV10": {"on_each_member's_sign": {"agree": 3, "disagree": 0}, "on_each_pair's_order": {"agree": 0, "disagree": 0, "too_close_to_tell": 3}, "mean_difference": 79.2, "mean_absolute_difference_as_percent_of_the_mean_size": 35.5, "mean_absolute_difference_in_changes_between_members_as_percent_of_their_mean_size": null}}}, {"quantity": "the energy of the change from the bare film, against free H2O at 0 K, in eV for each (H2O taken up)", "methods_and_checks": ["Single points, in VASP unless another code is named, on r²SCAN+rVV10 structures that the learned potential PET-MAD searched, at 0 K with static nuclei. One-shot HSE06 is HSE06's energy and levels on r²SCAN+rVV10's orbitals, without self-consistency. r²SCAN+rVV10's adsorption energies of water, with no vibrations, against 10 heats measured on oxides' powders: 39% off on average (our mark is 25%), and 10 are too large in size; the changes between them are 59% off (mark 50%), and 26 of 33 go the right way. This missed our marks. r²SCAN+rVV10's adsorption energies of water and ammonia, with no vibrations, against 6 from thermal desorption off single faces of TiO2 and MgO: 24% off on average (our mark is 25%), and 5 are too large in size; the changes between them are 40% off (mark 50%), and 6 of 6 go the right way. This met our marks. r²SCAN+rVV10's surface energies with water, against 7 measured on powders: 62% off on average (our mark is 25%), and 0 are too large in size; the changes between them are 92% off (mark 50%), and 13 of 17 go the right way. This missed our marks. A search with twice the effort, from another seed, found a lower form, by over 0.02 J/m², in 3 of 34 films with an ending or moved ions that keep their phase. The largest gain was 0.09 J/m², or 8% of their mean surface energy. The records give the forms so found, but a film with no such start may have missed as much."], "members": [{"member": "HfO2", "note": "It lies on another cut of the crystal than the one that breaks the fewest bonds, on which it ended higher or left its phase. Its cut leaves part of a rumpled layer on each face, so each of its layers here joins parts of two. Like films may lie on either cut, and a difference between them can be mainly due to that. The bare film that its change counts from lies on another cut of the crystal, so that change includes rearranging the film from one cut to the other. Some of its molecules are on no cation, and its levels depend on how those are turned, so they aren't compared.", "r²SCAN+rVV10": -1.247, "r²SCAN": -1.106, "PBEsol": -1.11, "LDA": -1.512, "one-shot HSE06": -0.923}, {"member": "ZrO2", "note": "It lies on another cut of the crystal than the one that breaks the fewest bonds, on which it ended higher or left its phase. Its cut leaves part of a rumpled layer on each face, so each of its layers here joins parts of two. Like films may lie on either cut, and a difference between them can be mainly due to that. The bare film that its change counts from lies on another cut of the crystal, so that change includes rearranging the film from one cut to the other. Some of its molecules are on no cation, and its levels depend on how those are turned, so they aren't compared.", "r²SCAN+rVV10": -1.175, "r²SCAN": -1.039, "PBEsol": -1.052, "LDA": -1.445, "one-shot HSE06": -0.879}, {"member": "Hf0.5Zr0.5O2", "note": "It lies on another cut of the crystal than the one that breaks the fewest bonds, on which it ended higher or left its phase. Its cut leaves part of a rumpled layer on each face, so each of its layers here joins parts of two. Like films may lie on either cut, and a difference between them can be mainly due to that. The bare film that its change counts from lies on another cut of the crystal, so that change includes rearranging the film from one cut to the other. Some of its molecules are on no cation, and its levels depend on how those are turned, so they aren't compared.", "r²SCAN+rVV10": -1.21, "r²SCAN": -1.071, "PBEsol": -1.08, "LDA": -1.477, "one-shot HSE06": -0.9}], "agreement": {"margin": 0.03, "all methods": {"on_each_member's_sign": {"agree": 3, "disagree": 0}, "on_each_pair's_order": {"agree": 1, "disagree": 0, "too_close_to_tell": 2}}, "r²SCAN against r²SCAN+rVV10": {"on_each_member's_sign": {"agree": 3, "disagree": 0}, "on_each_pair's_order": {"agree": 3, "disagree": 0}, "mean_difference": 0.139, "mean_absolute_difference_as_percent_of_the_mean_size": 11.5, "mean_absolute_difference_in_changes_between_members_as_percent_of_their_mean_size": 6.9}, "PBEsol against r²SCAN+rVV10": {"on_each_member's_sign": {"agree": 3, "disagree": 0}, "on_each_pair's_order": {"agree": 1, "disagree": 0, "too_close_to_tell": 2}, "mean_difference": 0.13, "mean_absolute_difference_as_percent_of_the_mean_size": 10.7, "mean_absolute_difference_in_changes_between_members_as_percent_of_their_mean_size": 19.4}, "LDA against r²SCAN+rVV10": {"on_each_member's_sign": {"agree": 3, "disagree": 0}, "on_each_pair's_order": {"agree": 3, "disagree": 0}, "mean_difference": -0.267, "mean_absolute_difference_as_percent_of_the_mean_size": 22.1, "mean_absolute_difference_in_changes_between_members_as_percent_of_their_mean_size": 6.9}, "one-shot HSE06 against r²SCAN+rVV10": {"on_each_member's_sign": {"agree": 3, "disagree": 0}, "on_each_pair's_order": {"agree": 1, "disagree": 0, "too_close_to_tell": 2}, "mean_difference": 0.31, "mean_absolute_difference_as_percent_of_the_mean_size": 25.6, "mean_absolute_difference_in_changes_between_members_as_percent_of_their_mean_size": 38.9}}}, {"quantity": "the mean surface stress, in N/m", "methods_and_checks": ["Single points, in VASP unless another code is named, on r²SCAN+rVV10 structures that the learned potential PET-MAD searched, at 0 K with static nuclei. One-shot HSE06 is HSE06's energy and levels on r²SCAN+rVV10's orbitals, without self-consistency. It hasn't been checked against measurements. A search with twice the effort, from another seed, found a lower form, by over 0.02 J/m², in 3 of 34 films with an ending or moved ions that keep their phase. The largest gain was 0.09 J/m², or 8% of their mean surface energy. The records give the forms so found, but a film with no such start may have missed as much."], "members": [{"member": "HfO2", "note": "It lies on another cut of the crystal than the one that breaks the fewest bonds, on which it ended higher or left its phase. Its cut leaves part of a rumpled layer on each face, so each of its layers here joins parts of two. Like films may lie on either cut, and a difference between them can be mainly due to that. The bare film that its change counts from lies on another cut of the crystal, so that change includes rearranging the film from one cut to the other. Some of its molecules are on no cation, and its levels depend on how those are turned, so they aren't compared.", "r²SCAN+rVV10": -0.66}, {"member": "ZrO2", "note": "It lies on another cut of the crystal than the one that breaks the fewest bonds, on which it ended higher or left its phase. Its cut leaves part of a rumpled layer on each face, so each of its layers here joins parts of two. Like films may lie on either cut, and a difference between them can be mainly due to that. The bare film that its change counts from lies on another cut of the crystal, so that change includes rearranging the film from one cut to the other. Some of its molecules are on no cation, and its levels depend on how those are turned, so they aren't compared.", "r²SCAN+rVV10": -0.4}, {"member": "Hf0.5Zr0.5O2", "note": "It lies on another cut of the crystal than the one that breaks the fewest bonds, on which it ended higher or left its phase. Its cut leaves part of a rumpled layer on each face, so each of its layers here joins parts of two. Like films may lie on either cut, and a difference between them can be mainly due to that. The bare film that its change counts from lies on another cut of the crystal, so that change includes rearranging the film from one cut to the other. Some of its molecules are on no cation, and its levels depend on how those are turned, so they aren't compared.", "r²SCAN+rVV10": -0.53}]}]}